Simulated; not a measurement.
{"formula": "MgO", "space_group": "Fm-3m", "property": "relaxed structure and ground state", "method": {"name": "vdW-DF2", "program": "VASP 6.6.1", "in_general": "The crystal is relaxed with density functional theory in VASP, a plane-wave PAW code, using vdW-DF2, a nonlocal van der Waals functional, with spin. DFT starts from a learned potential's guess (PET-MAD or PET-OMat) where that lies near the starting structure, and from the starting structure too where the guess goes far. A few collinear magnetic orders are tried wherever a moment survives, and the relaxation keeps the starting symmetry unless such an order lowers it. All this is at 0 K, for perfectly ordered crystals, without zero-point energy, spin–orbit coupling or a Hubbard U. VASP gives the energies, forces and stresses, and our own optimiser moves the atoms and the cell, with the stress corrected for the finite cutoff."}, "values": {"volume_Å3_per_atom": 9.83, "density_g_per_cm3": 3.4, "formation_energy_eV_per_atom": -3.082, "band_gap_eV": 4.58, "least_direct_gap_eV": 4.58, "magnetic_order": "none"}, "structure": {"cell": {"a": 4.285}, "sites": [["Mg", "4a", 0, 0, 0], ["O", "4b", 0.5, 0.5, 0.5]], "relaxed_in": "vdW-DF2", "starting_structure": "a measured one from the Crystallography Open Database", "before_relaxation": {"space_group": "Fm-3m", "cell": {"a": 4.212}, "sites": [["Mg", "4a", 0, 0, 0], ["O", "4b", 0.5, 0.5, 0.5]]}}, "measured": ["Measured at 298 K: a = 4.212 Å (Fiquet et al., Physics and Chemistry of Minerals, 1999; COD 9006768). The relaxed volume is 5.3% larger."], "notes_on_the_results": {"notes": ["Relaxed MgO: space group Fm-3m, 2 atoms in the primitive cell, 9.83 Å³ per atom, 3.40 g/cm³", "Neighbours: Mg has 6 O at 2.14 Å [MgO₆ octahedron]. O has 6 Mg at 2.14 Å. The shortest Mg–Mg distance is 3.03 Å.", "Formation energy: −3.082 eV per atom, from hcp Mg (space group P6_3/mmc) and O₂ molecules.", "Magnetism: no moments survive from a start with parallel spins.", "Band gap (vdW-DF2): 4.58 eV, direct, at Γ."]}, "run_times": {"this_calculation": ["VASP, vdW-DF2 single point, 2 runs (2 atoms): 9 s (10×10×10 k-mesh) and 14 s (6×6×6 k-mesh, spin-polarised, light settings) on 16 vCPUs.", "The learned potential PET-OMat, finite-difference Hessian to precondition DFT's relaxation (2 atoms): 10 s on 4 vCPUs (AMD EPYC).", "VASP, vdW-DF2 relaxation (2 atoms, 6×6×6 k-mesh, 3 steps): 19 s on 16 vCPUs (AMD EPYC).", "VASP, vdW-DF2 single point with band energies (2 atoms, 432 k-points, bands at 110 k-points): 15 s on 16 vCPUs (AMD EPYC).", "Together these used 16 vCPU-minutes."]}}